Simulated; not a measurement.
{"formula": "Y13Ru2", "space_group": "P-1", "property": "Mössbauer parameters", "of": {"nucleus": "99Ru"}, "method": {"name": "r²SCAN", "program": "dft", "known_error": "In our tests its isomer shifts missed 11 measured ones by 0.06 mm/s on average, of a range of 1.9."}, "notes": ["The parameters are for atoms at rest. Velocities are for the γ ray of 89.4 keV. The coupling is eQVzz, for the excited level's tabulated quadrupole moment Q of +231 mb (Stone, IAEA, INDC(NDS)-0833, 2021).", "The hyperfine field rests on the calculated magnetic order, leaves out its orbital and dipolar parts, which can be as large, and isn't given as a value. In our tests on two oxides, with parallel spins, it was 0.9 and 2.9 times the measured one.", "The isomer shift is against Ru metal, from the density at the nucleus by a straight line that is fitted to the measured shifts of 11 sites. Four of those are complex ions, which we calculated in salts of our own choice. We haven't compared this nucleus's calculated couplings with measured ones.", "The gradients are those of the magnetic state, whose order, uneven filling of the orbitals or slight distortion can give a site a gradient or an asymmetry that the structure's symmetry forbids.", "The remaining notes are on the crystal's structure and ground state.", "r²SCAN can give a metal moments that are too large, or that the real one lacks, and can choose the wrong order."], "structure": {"cell": {"a": 6.398, "b": 8.284, "c": 9.831, "alpha": 64.92, "beta": 89.17, "gamma": 82.53}, "sites": [["Y", "1a", 0, 0, 0], ["Y", "2i", 0.0643, 0.5238, 0.3132], ["Y", "2i", 0.1678, 0.0679, 0.6095], ["Y", "2i", 0.227, 0.6176, 0.9297], ["Y", "2i", 0.311, 0.1617, 0.2288], ["Y", "2i", 0.4003, 0.6788, 0.5536], ["Y", "2i", 0.4473, 0.2324, 0.8506], ["Ru", "2i", 0.1968, 0.8362, 0.2803]], "relaxed_in": "r²SCAN", "starting_structure": "a calculated one from the Alexandria database"}, "values": {"sites": {"Ru": {"isomer_shift_mm_per_s": 0.36, "quadrupole_coupling_mm_per_s": -0.1, "Vzz_1e21_V_per_m2": -1.27, "asymmetry": 0.79, "Vzz_axis": "along c", "contact_hyperfine_field_T": null}}}, "ground_state": {"method": "r²SCAN", "program": "dft", "energy_above_hull_meV_per_atom": 52, "magnetic_order": "antiferromagnetic"}, "notes_on_the_results": {"notes": ["At Ru the calculation gives a contact hyperfine field of size 1.8 T.", "By Löwdin's projections, Ru's d orbitals hold 7.62 electrons, and dxy + dx²−y² − (dxz + dyz)/2 − dz² is 0.00, with z along the axis of Vzz. These counts move charge from anions to cations, so they compare only between sites with like neighbours, and to about 0.03 electron. A positive imbalance makes Vzz more positive, but uneven p orbitals, which aren't counted, often outweigh it."]}, "run_times": {"this_property": ["r²SCAN single point with electric field gradients (30 atoms, 120 k-points, spin-polarised): 8.3 min on 16 vCPUs (AMD EPYC).", "r²SCAN single point with electric field gradients (30 atoms, 70 k-points, spin-polarised): 22 min on 32 vCPUs (Intel Xeon).", "r²SCAN single point with electric field gradients, with its SCF unconverged, 2 runs (30 atoms, 70 k-points, spin-polarised): 9.3 to 19 min each on 16 vCPUs (AMD EPYC).", "r²SCAN single point (30 atoms, 112 k-points, spin-polarised): 6.6 min on 16 vCPUs (AMD EPYC).", "Together these used 24 vCPU-hours."]}}